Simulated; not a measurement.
{"formula": "BaSrZn2", "space_group": "P4/mmm", "property": "Bader charges", "method": {"name": "r²SCAN, with Bader's analysis of the density", "program": "our DFT code", "known_error": "In our tests on over 100 crystals, our DFT code's and VASP's mean charges of an element differed by 0.01 e in the median, and by about 0.3 e at most, in perchlorates, where our DFT code's match a calculation with all the electrons."}, "notes": ["A Bader charge is not an oxidation state: in a salt it's usually smaller, and in an alloy it also counts how the atoms share the space.", "Our own script averages the atoms' charges, and gives any maximum of the density on a bond between two like atoms of a non-metal or metalloid to those atoms.", "Electrons between the atoms, as in an electride, count as an atom's unless the density has a maximum there."], "values": {"mean_charges_e": {"Ba": 1.03, "Sr": 1.23, "Zn": -1.13}, "mean_basin_volumes_Å3": {"Ba": 31.0, "Sr": 22.3, "Zn": 36.4}}, "structure": {"cell": {"a": 3.983, "c": 7.948}, "sites": [["Ba", "1a", 0, 0, 0], ["Sr", "1b", 0, 0, 0.5], ["Zn", "2h", 0.5, 0.5, 0.2691]], "relaxed_in": "r²SCAN", "starting_structure": "a calculated one from the Alexandria database"}, "ground_state": {"method": "r²SCAN", "program": "our DFT code", "energy_above_hull_meV_per_atom": 50, "magnetic_order": "none"}, "notes_on_the_results": {"notes": ["The remaining notes are on the crystal's structure and ground state.", "The crystal lies 50 meV per atom above another structure of this formula, one from Alexandria in space group R3m."]}, "run_times": {"this_property": ["Our DFT code, r²SCAN single point with Bader charges (4 atoms, 1,690 k-points): 23 s on 4 vCPUs (Intel Xeon)."]}}